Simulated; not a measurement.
{"formula": "La2Ir3PdAs4", "space_group": "P-4m2", "property": "orbital make-up of the electronic states", "method": {"name": "r²SCAN, with Löwdin's projections of the states", "program": "our DFT code", "known_error": "In our tests on 61 crystals, our DFT code and VASP agreed within 0.05 eV on a centre and 1 point on a share nine times in ten, but another choice of orbitals often changes a share by 10 to 60% of itself, and typically moves a centre by 0.1 eV, or by 0.3 for an early metal's d and 0.7 for a metal's p."}, "notes": ["Our DFT code projects the states on free atoms' orbitals, made orthogonal by Löwdin's method, and our own script averages over energy, so counts and shares are approximate.", "A shell's centre is the mean energy of the middle 80% of its filled states, over all its element's atoms, and its marks are the means around their 10% and 90% points. Its count includes its share of the bonds, so a formally empty shell has one too.", "Energies are from the Fermi level, and states are counted down to −12 eV, or −17 for La 5d, As 4s and As 4p. A shell may have gaps between its marks, so its centre is a mean and needn't be a level. Weight in a distant band can pull a mark far out, and the centre too.", "Densities of states are of both spins, and are converged to about 5%, except beside narrow peaks and in dips. Those at the Fermi level are averaged over about 0.1 eV, so beside a steep edge they take in its tail.", "The rest of the states lies in shells that aren't named, such as most elements' outer s, or in no orbital, as between the atoms. Most metals' empty p shells aren't projected on, so their neighbours' counts and shares take in part of that weight.", "The d shell of La is wide enough to take in part of the neighbours' states, so its weight in the filled states and at the Fermi level can be too high.", "The f shell of La is empty in the free atom, so its count is mixed in from other states, and its weight in the filled states and at the Fermi level depends much on the projection.", "These states are calculated without spin–orbit coupling, which would split Ir 5d."], "values": {"filled_shells": {"La 5d": {"electrons_per_atom": 2.2, "centre_eV": -2.89, "lower_mark_eV": null, "upper_mark_eV": -0.4}, "La 4f": {"electrons_per_atom": 0.2, "centre_eV": -1.93, "lower_mark_eV": -5.2, "upper_mark_eV": -0.2}, "Ir 5d": {"electrons_per_atom": 7.9, "centre_eV": -3.11, "lower_mark_eV": -5.6, "upper_mark_eV": -1.1}, "Pd 4d": {"electrons_per_atom": 9.2, "centre_eV": -3.47, "lower_mark_eV": -5.2, "upper_mark_eV": -1.7}, "As 4s": {"electrons_per_atom": 1.5, "centre_eV": -12.05, "lower_mark_eV": -13.1, "upper_mark_eV": -6.8}, "As 4p": {"electrons_per_atom": 3.4, "centre_eV": -4.5, "lower_mark_eV": -6.7, "upper_mark_eV": -1.0}}, "states_at_the_fermi_level_per_eV_per_atom": 0.5, "mean_states_per_eV_per_atom_in_ranges_from_the_fermi_level": {"−1.5 to 0 eV": 0.57, "−0.3 to 0 eV": 0.57, "0 to 0.3 eV": 0.52, "0 to 1.5 eV": 0.34}, "shares_at_the_fermi_level_percent": {"Ir 5d": 34, "As 4p": 23, "La 5d": 19, "Pd 4d": 8, "La 4f": 4, "As 4s": 4, "the rest": 7}, "states_at_the_fermi_level_per_eV_per_atom_of_its_element": {"La 5d": 0.49, "La 4f": 0.11, "Ir 5d": 0.57, "Pd 4d": 0.4, "As 4s": 0.045, "As 4p": 0.29}}, "structure": {"cell": {"a": 4.406, "c": 9.783}, "sites": [["La", "2g", 0, 0.5, 0.2542], ["Ir", "1a", 0, 0, 0], ["Ir", "2g", 0, 0.5, 0.6122], ["Pd", "1b", 0.5, 0.5, 0], ["As", "1c", 0.5, 0.5, 0.5], ["As", "1d", 0, 0, 0.5], ["As", "2g", 0, 0.5, 0.8639]], "relaxed_in": "r²SCAN", "starting_structure": "a calculated one from the Alexandria database"}, "ground_state": {"method": "r²SCAN", "program": "our DFT code", "energy_above_hull_meV_per_atom": 28, "magnetic_order": "none"}, "notes_on_the_results": {"notes": ["Part of La 5d lies far down, among the s bands, which pull its lower mark down to −9.1 eV, so that isn't given as a value.", "Within 1.5 eV of the Fermi level the density of states, per eV and atom and averaged over about 0.1 eV, is highest (0.72) at the lower end of that range. Within 1.5 eV of the Fermi level it is lowest (0.23) at +1.30 eV."]}, "run_times": {"this_property": ["Our DFT code, r²SCAN single point with density of states (10 atoms, 256 k-points, 1,575-point k-mesh for the density of states): 35 s on 16 vCPUs (AMD EPYC)."]}}